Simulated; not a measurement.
{"formula": "Ti2Pt2GaAl", "space_group": "P-6m2", "property": "electric field gradients and quadrupole couplings", "method": {"name": "r²SCAN", "program": "dft", "known_error": "These runs use the DFT code's usual PAW data, as the ground state did."}, "notes": ["The gradients are for atoms at rest. Vzz is the tensor's principal value of largest size. A coupling is the size of eQVzz/h, for the isotope's tabulated quadrupole moment Q (Stone, IAEA, INDC(NDS)-0833, 2021). A site's number counts its element's sites in the structure's order.", "Spin–orbit coupling is left out, which can move the gradients at and beside Pt. In our tests it moved some heavy elements' by next to nothing, and Bi's in Bi₂Se₃ by over half.", "The gradients are those of the magnetic state, whose order, uneven filling of the orbitals or slight distortion can give a site a gradient or an asymmetry that the structure's symmetry forbids. Where it makes a site's atoms differ, the largest is given. An NQR line leaves out the hyperfine field of that order, which would split it.", "The remaining notes are on the crystal's structure and ground state.", "r²SCAN can give a metal moments that are too large, or that the real one lacks, and can choose the wrong order."], "caution": "Some of these results are doubtful; see the notes after them.", "structure": {"cell": {"a": 4.38, "c": 5.526}, "sites": [["Ti", "2g", 0, 0, 0.2562], ["Pt", "1c", "1/3", "2/3", 0], ["Pt", "1f", "2/3", "1/3", 0.5], ["Ga", "1d", "1/3", "2/3", 0.5], ["Al", "1e", "2/3", "1/3", 0]], "relaxed_in": "r²SCAN", "starting_structure": "a calculated one from the Open Quantum Materials Database"}, "values": {"sites": {"Ti": {"Vzz_1e21_V_per_m2": -3.99, "asymmetry": 0.0, "isotope": "49Ti", "quadrupole_coupling_size_MHz": 23.8, "highest_NQR_line_MHz": 5.11}, "Pt1": {"Vzz_1e21_V_per_m2": 27.2, "asymmetry": 0.0, "Vzz_axis": "along c (towards a neighbouring Ga)"}, "Pt2": {"Vzz_1e21_V_per_m2": 21.7, "asymmetry": 0.0, "Vzz_axis": "along c (towards a neighbouring Al)"}, "Ga": {"Vzz_1e21_V_per_m2": 9.55, "asymmetry": 0.0, "isotope": "69Ga", "quadrupole_coupling_size_MHz": 39.5, "highest_NQR_line_MHz": 19.7}, "Al": {"Vzz_1e21_V_per_m2": 3.25, "asymmetry": 0.0, "isotope": "27Al", "quadrupole_coupling_size_MHz": 11.5, "highest_NQR_line_MHz": 3.45}}}, "ground_state": {"method": "r²SCAN", "program": "dft", "energy_above_hull_meV_per_atom": 13, "magnetic_order": "antiferromagnetic"}, "notes_on_the_results": {"notes": ["By Löwdin's projections in the DFT code, Pt1's d orbitals hold 8.98 electrons, and dxy + dx²−y² − (dxz + dyz)/2 − dz² is −0.05, with z along the axis of Vzz; Pt2's d orbitals hold 8.94 electrons, and dxy + dx²−y² − (dxz + dyz)/2 − dz² is −0.07, with z along the axis of Vzz. These counts move charge from anions to cations, so they compare only between sites with like neighbours, and to about 0.03 electron. A positive imbalance makes Vzz more positive, but uneven p orbitals, which aren't counted, often outweigh it.", "The gradient at Pt1 and Pt2 is what is left of large parts that cancel.", "At Ti, Ga and Al, a coarser mesh of k-points may change the gradient by up to a quarter, or by 0.04 × 10²¹ V/m² where it is small.", "We haven't compared a gradient at Pt1 and Pt2 with measurement, so the known error doesn't cover it."]}, "run_times": {"this_property": ["r²SCAN single point with electric field gradients (12 atoms, 1,350 k-points, spin-polarised): 4.7 min on 4 vCPUs (Intel Xeon).", "r²SCAN single point with electric field gradients on a coarser k-mesh as a check (12 atoms, 605 k-points, spin-polarised): 73 s on 4 vCPUs (Intel Xeon).", "r²SCAN single point (12 atoms, 720 k-points, spin-polarised): 51 s on 16 vCPUs (AMD EPYC).", "Together these used 37 vCPU-minutes."]}}